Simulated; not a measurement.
{"formula": "Ba4RhAgZn2", "space_group": "P-6m2", "property": "electric field gradients and quadrupole couplings", "method": {"name": "r²SCAN+rVV10", "program": "dft", "known_error": "In our tests on 74 crystals, 83 quadrupole couplings of various elements lay typically 10% from the measured ones, and within 25% four times in five, though small ones can be far off."}, "notes": ["The gradients are for atoms at rest. Vzz is the tensor's principal value of largest size. A coupling is the size of eQVzz/h, for the isotope's tabulated quadrupole moment Q (Stone, IAEA, INDC(NDS)-0833, 2021). A site's number counts its element's sites in the structure's order."], "caution": "Some of these results are doubtful; see the notes after them.", "values": {"sites": {"Ba1": {"Vzz_1e21_V_per_m2": -3.27, "asymmetry": 0.0, "isotope": "137Ba", "quadrupole_coupling_size_MHz": 18.7, "highest_NQR_line_MHz": 9.33}, "Ba2": {"Vzz_1e21_V_per_m2": -3.44, "asymmetry": 0.0, "isotope": "137Ba", "quadrupole_coupling_size_MHz": 19.6, "highest_NQR_line_MHz": 9.8}, "Rh": {"Vzz_1e21_V_per_m2": 6.3, "asymmetry": 0.0}, "Ag": {"Vzz_1e21_V_per_m2": 9.33, "asymmetry": 0.0}, "Zn1": {"Vzz_1e21_V_per_m2": 8.18, "asymmetry": 0.0, "Vzz_axis": "along c", "isotope": "67Zn", "quadrupole_coupling_size_MHz": 24.1, "highest_NQR_line_MHz": 7.24}, "Zn2": {"Vzz_1e21_V_per_m2": 4.38, "asymmetry": 0.0, "Vzz_axis": "along c", "isotope": "67Zn", "quadrupole_coupling_size_MHz": 12.9, "highest_NQR_line_MHz": 3.88}}}, "structure": {"cell": {"a": 4.534, "c": 16.984}, "sites": [["Ba", "2g", 0, 0, 0.3693], ["Ba", "2h", "1/3", "2/3", 0.1206], ["Rh", "1e", "2/3", "1/3", 0], ["Ag", "1f", "2/3", "1/3", 0.5], ["Zn", "1a", 0, 0, 0], ["Zn", "1d", "1/3", "2/3", 0.5]], "relaxed_in": "r²SCAN+rVV10", "starting_structure": "a calculated one from the Open Quantum Materials Database"}, "ground_state": {"method": "r²SCAN+rVV10", "program": "dft", "energy_above_hull_meV_per_atom": 21, "magnetic_order": "none"}, "notes_on_the_results": {"notes": ["At Zn2, a coarser mesh of k-points changes the gradient by 7%.", "At Ba1, Ba2, Rh and Ag, a coarser mesh of k-points may change the gradient by up to a quarter, or by 0.04 × 10²¹ V/m² where it is small."]}, "run_times": {"this_property": ["r²SCAN+rVV10 single point with electric field gradients, 2 runs (8 atoms): 20 s (784 k-points) and 30 s (1,620 k-points) on 16 vCPUs (AMD EPYC)."]}}